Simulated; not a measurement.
{"formula": "Mn3Ta2O8", "space_group": "I4_1/a", "property": "relaxed structure and ground state", "method": {"name": "LDA", "program": "dft", "in_general": "The crystal is relaxed with density functional theory in a plane-wave PAW code, using LDA, the local density approximation, with spin. DFT starts from a learned potential's guess (PET-MAD or PET-OMat) where that lies near the starting structure, and from the starting structure too where the guess goes far. A few collinear magnetic orders are tried wherever a moment survives, and the relaxation keeps the starting symmetry unless such an order lowers it. All this is at 0 K, for perfectly ordered crystals, without zero-point energy, spin–orbit coupling, a Hubbard U or long-range dispersion forces.", "caveats": ["Its PAW files were made for PBE, and in tests two programs' LDA formation energies typically differed by 0.01 eV per atom, and by 0.02 in oxides."]}, "values": {"volume_Å3_per_atom": 11.25, "density_g_per_cm3": 7.44, "formation_energy_eV_per_atom": -2.29, "band_gap_eV": 1.29, "least_direct_gap_eV": 1.3, "magnetic_order": "antiferromagnetic", "net_spin_moment_μB_per_formula_unit": 0.0, "largest_atomic_spin_moment_μB": 3.91}, "structure": {"origin_choice": 2, "cell": {"a": 11.014, "c": 9.641}, "sites": [["Mn", "4a", 0, 0.25, 0.125], ["Mn", "4b", 0, 0.25, 0.625], ["Mn", "16f", 0.1114, 0.037, 0.4159], ["Ta", "16f", 0.0722, 0.0541, 0.8682], ["O", "16f", 0.0374, 0.3955, 0.0252], ["O", "16f", 0.0458, 0.3749, 0.4728], ["O", "16f", 0.0734, 0.4513, 0.7539], ["O", "16f", 0.172, 0.4626, 0.2563]], "relaxed_in": "LDA", "starting_structure": "a measured one from the Crystallography Open Database", "before_relaxation": {"space_group": "I4_1/a", "origin_choice": 2, "cell": {"a": 11.213, "c": 9.772}, "sites": [["Mn", "4a", 0, 0.25, 0.125], ["Mn", "4b", 0, 0.25, 0.625], ["Mn", "16f", 0.1206, 0.0479, 0.4031], ["Ta", "16f", 0.0776, 0.0562, 0.8703], ["O", "16f", 0.0371, 0.3971, 0.0187], ["O", "16f", 0.0491, 0.379, 0.4598], ["O", "16f", 0.0589, 0.4478, 0.7507], ["O", "16f", 0.1828, 0.4632, 0.2421]]}}, "measured": ["Measured at 100 K: a = 11.213 Å and c = 9.772 Å (Rickert et al., Inorganic Chemistry, 2015; COD 4343261). The relaxed volume is 4.8% smaller. In the measured cell, the relaxed fractional coordinates put every atom within 0.21 Å of its measured place. One Mn atom's 5 nearest O in the measured crystal lie at a mean of 2.23 Å, and in the relaxed one the same atoms lie at a mean of 2.12 Å. Either the calculation or the measurement may be at fault, since published coordinates are often much less sure than the cell."], "notes_on_the_results": {"notes": ["Relaxed Mn₃Ta₂O₈: space group I4_1/a, 52 atoms in the primitive cell, 11.25 Å³ per atom, 7.44 g/cm³", "Neighbours: Mn1 has 4 O at 1.91 Å [MnO₄ tetrahedron, angles 105 to 120°]. Mn2 has 8 O (4 at 2.07 and 4 at 2.67 Å). Mn3 has 6 O at 1.94 to 2.70 Å [1 more O at 2.91 Å]. Ta has 6 O at 1.91 to 2.06 Å [TaO₆ octahedron, angles 75 to 106°]. O1 has 2 Mn at 1.91 and 2.70 Å and 2 Ta at 2.01 and 2.06 Å. O2 has 1 Ta at 1.96 Å and 3 Mn (1 at 2.06, 1 at 2.07 and 1 at 2.20 Å). O3 has 3 Mn (1 at 1.94, 1 at 1.98 and 1 at 2.67 Å) and 1 Ta at 1.95 Å. O4 has 2 Ta at 1.91 and 1.98 Å (150° apart) and 1 Mn at 2.43 Å. The shortest Mn–Mn distance is 3.05 Å, Mn–Ta 3.20 Å and Ta–Ta 3.23 Å.", "Formation energy: −2.290 eV per atom, from α-Mn (space group I-43m), bcc Ta (space group Im-3m) and O₂ molecules.", "Magnetism: antiferromagnetic, with no net moment. Spins are opposed in all of the Mn3–Mn3 pairs at 3.05 Å and in all at 3.29 Å. The moments within atomic spheres, whose radii are about 0.4 of each atom's shortest bond and so grow with it, are Mn1 ±3.49, Mn2 ±3.91, Mn3 ±3.67, O1 ±0.06, O2 ±0.03 μB.", "This is the lowest state found from 42 collinear starts. On the structure relaxed from parallel spins, rougher runs with fewer k-points give the states these energies in meV per Mn, by the share of pairs that are opposed: this order (all of Mn3–Mn3 at 3.18 Å, all at 3.25 Å, all of Mn2–Mn3 at 3.37 Å, none of Mn1–Mn3 at 3.85 Å and all of Mn1–Mn2 at 4.84 Å), −102; all of Mn3–Mn3 at 3.18 Å, all at 3.25 Å, all of Mn2–Mn3 at 3.37 Å, all of Mn1–Mn3 at 3.85 Å and none of Mn1–Mn2 at 4.84 Å, −99; all of Mn3–Mn3 at 3.18 Å, all at 3.25 Å, half of Mn2–Mn3 at 3.37 Å, all of Mn1–Mn3 at 3.85 Å and half of Mn1–Mn2 at 4.84 Å, −93; parallel, 0. With each relaxed and with the full k-points, this state lies 113 meV per Mn below parallel spins. The list leaves out further states, from −91 up.", "Band gap (LDA): 1.29 eV, indirect, from a point near k = (0.13, 0.48, 0) to the zone-boundary point k = (0.5, 0, 0.5). The least direct gap is 1.30 eV, at Γ. Here k is in the reciprocal axes of the conventional cell."]}, "run_times": {"this_calculation": ["The learned potential PET-OMat, first guess at the structure, which DFT may not use (52 atoms): 11 s on 4 vCPUs (Intel Xeon).", "LDA single point, 46 runs (spin-polarised): from 7 s (52 atoms, 3×3×3 k-mesh, light settings) to 87 s (104 atoms, 16 k-points, light settings) on 16 vCPUs, summing to 20 min.", "LDA relaxation, 3 runs (52 atoms, spin-polarised): from 32 s (32 k-points, 8 steps) to 48 s (3×3×3 k-mesh, 7 steps) on 16 vCPUs (AMD EPYC), summing to 1.9 min.", "LDA single point with band energies, 3 runs (52 atoms, 4×4×4 k-mesh, spin-polarised): from 55 s (bands at 27 k-points) to 88 s (bands at 15 k-points) on 16 vCPUs (AMD EPYC), summing to 3.5 min.", "Together these used 6.8 vCPU-hours."]}}